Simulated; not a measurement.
{"formula": "MgTa2Ir3Sb3", "space_group": "Cc", "property": "point defect", "of": {"defect": "C on Sb's site", "site": ["Sb", "4a", 0.2508, 0.2468, 0.2578]}, "method": {"name": "DD-RSH-CAM supercell at one k-point, with the atoms held where r²SCAN left them after a search in PBEsol, and corrected for its size", "program": "VASP 6.6.1, with our DFT code for the band gap and the permittivities, and pydefect 0.10.1 for the correction", "known_error": "Four deep acceptors' levels were 0.4 to 1.2 eV deeper than measured."}, "notes": ["Only the nearest neighbours are listed, so longer bonds may be left out."], "caution": "Some of these results are doubtful; see the notes after them.", "values": {"host_band_gap_eV": 1.38, "stable_charges": null, "transition_levels": [{"charges": "+3/+2", "above_valence_band_eV": null, "below_conduction_band_eV": null}, {"charges": "+2/0", "above_valence_band_eV": null, "below_conduction_band_eV": null}, {"charges": "0/-1", "above_valence_band_eV": 0.61, "below_conduction_band_eV": 0.77}]}, "structure": {"cell": {"a": 7.608, "b": 13.17, "c": 7.614, "beta": 109.51}, "sites": [["Mg", "4a", 0, 0.0856, 0], ["Ta", "4a", 0.0027, 0.2517, 0.5052], ["Ta", "4a", 0.0048, 0.4168, 0.0051], ["Ir", "4a", 0.3644, 0.4065, 0.1145], ["Ir", "4a", 0.3721, 0.2402, 0.6373], ["Ir", "4a", 0.3969, 0.0833, 0.1368], ["Sb", "4a", 0.2417, 0.0774, 0.7565], ["Sb", "4a", 0.2508, 0.2468, 0.2578], ["Sb", "4a", 0.2662, 0.4198, 0.7488]], "relaxed_in": "r²SCAN", "starting_structure": "a calculated one from the Open Quantum Materials Database"}, "ground_state": {"method": "r²SCAN", "program": "our DFT code", "energy_above_hull_meV_per_atom": 0, "magnetic_order": "none"}, "notes_on_the_results": {"notes": ["Charges from +3 to −1 were calculated, in a supercell of 54 atoms whose images lie 9.8 Å apart. There, at one mean-value k-point, away from Γ, VASP relaxed 18 defect structures with PBEsol, and then, with r²SCAN, the best at each charge that the defect held. A relaxation stops, often at its first step in the second functional, once it is predicted to gain under 4 meV more in the first or 8 meV in the second, and that gain is counted. One that runs out of steps may have up to 50 meV left. The size correction (after Kumagai and Oba) uses a static permittivity of 22 to 23 by axis. Of three sites it is on the one that is lowest at a charge of −1, by 0.13 and 0.40 eV in PBEsol. Its other charges were started only there, and on another site its levels may differ.", "VASP then ran DD-RSH-CAM on five of the defect's structures and on the perfect cell, with the atoms held. Those are the states that were stable in r²SCAN or might become so, and the hybrid hasn't tested any other charge. The valence-band top is the perfect cell's highest level, moved by r²SCAN's step from its k-point to the true top, and the gap of 1.4 eV is DD-RSH-CAM's by our DFT code. These values leave out spin–orbit coupling, which narrows the ground state's gap by 0.10 eV. DD-RSH-CAM's share of exact exchange falls from 100% at short range to 6% at long range, which is the inverse of the crystal's electronic permittivity, and is half way between at 0.3 Å. Where a band edge is made of d levels whose shell isn't full, DD-RSH-CAM's gap can be far too wide: by 1 to 3 eV in the monoxides from MnO to NiO (Liu et al., 2020, J. Phys.: Condens. Matter 32, 015502). In our tests it is 0.7 eV too wide in TiO₂, whose shell is empty, and in LiCoO₂, whose cobalt has no moment, it is 6.5 eV where HSE06 gives 4.2.", "A carrier is widely spread in the hybrid. In so small a cell its exchange with itself and the size correction then make its level too deep, so that isn't settled.", "As the Fermi level rises through the gap, the defect's charge seems to go from +3 to +2, then 0, then −1. (+3/+2) isn't settled, and came out 0.04 eV above the valence-band top and 1.33 eV below the conduction-band bottom. (+2/0) isn't settled, and came out 0.10 eV above the valence-band top and 1.28 eV below the conduction-band bottom. It takes more than one electron at once (negative U), and there the charge +1 lies 0.37 eV higher. (0/−1) lies 0.61 eV above the valence-band top and 0.77 eV below the conduction-band bottom.", "Counting from the valence-band top, the study from r²SCAN's energies, in HSE06's gap of 1.5 eV, has (0/−1) at 0.74 eV. That puts (0/−1) 0.78 eV below HSE06's conduction-band bottom.", "At a charge of −1, it has 2 Ir at 1.91 to 1.96 Å, 1 Mg at 2.31 Å and 4 Ta at 3.13 to 3.27 Å, where Sb had 4 Ir at 2.64 to 2.72 Å, 2 Mg at 3.08 Å and 4 Ta at 3.08 to 3.14 Å (of which 1 Mg is now 3.43 Å away and 2 Ir are now 3.49 Å away), and lies 1.0 Å off the site. At a charge of 0, with one unpaired electron and 81% of the atoms' spin on six Ta and two Ir, it has 2 Ir at 1.90 to 1.93 Å, 1 Mg at 2.29 Å and 4 Ta at 3.15 to 3.30 Å, where Sb had 4 Ir at 2.64 to 2.72 Å, 2 Mg at 3.08 Å and 4 Ta at 3.08 to 3.14 Å (of which 1 Mg is now 3.72 Å away and 2 Ir are now 3.50 Å away), and lies 1.0 Å off the site. At a charge of +2, with one unpaired electron and 63% of the atoms' spin on three Ta and one Ir, it has 2 Ir at 1.90 to 1.97 Å, 2 Ta at 2.34 to 3.06 Å and 2 Mg at 3.09 to 3.28 Å, where Sb had 4 Ir at 2.64 to 2.72 Å, 2 Mg at 3.08 Å and 4 Ta at 3.08 to 3.14 Å (of which 2 Ta are now 3.38 to 4.02 Å away and 2 Ir are now 3.33 to 3.51 Å away), and lies 0.9 Å off the site. At a charge of +3, it has 2 Ir at 1.90 to 1.95 Å, 2 Ta at 2.35 to 3.06 Å and 1 Mg at 3.10 Å, where Sb had 4 Ir at 2.64 to 2.72 Å, 2 Mg at 3.08 Å and 4 Ta at 3.08 to 3.14 Å (of which 1 Mg is now 3.34 Å away, 2 Ta are now 3.40 to 4.02 Å away and 2 Ir are now 3.33 to 3.46 Å away), and lies 0.9 Å off the site.", "At a charge of +3 and +2 a carrier has a wide orbital, which in so small a cell gains up to 0.12 eV too much by exchange with itself, so it may be bound that much less.", "This method has missed carriers that trap themselves on low-spin Co in its oxides, so it may miss one on Ir here, and a level near a band edge may in truth be deeper. That near the valence-band top, and at so high a charge, (+3/+2) and (+2/0) may not lie in the gap at all, given the error of the correction for the cell's size.", "The remaining notes are on the crystal's structure and ground state.", "Without spin–orbit coupling, a narrow gap in r²SCAN of a compound of Sb, Te, Hg or Tl can be too wide as well as too narrow."]}, "run_times": {"this_property": ["Our DFT code, r²SCAN DFPT permittivity and Born charges with their ground state (18 atoms, 4×4×4 k-mesh, further k-points of its own for the field's response): 2.7 min on 16 vCPUs (Intel Xeon).", "Our DFT code, RPA@r²SCAN dielectric matrix at one q-point with its ground state (18 atoms, 1 k-point, 1,500 empty bands, 150 eV screening cutoff): 43 s on 16 vCPUs (Intel Xeon).", "Our DFT code, DD-RSH-CAM single point (18 atoms, 36 k-points): 8.2 min on 16 vCPUs (Intel Xeon).", "Our DFT code, DD-RSH-CAM's screened stand-in single point with band energies (18 atoms, 36 k-points, bands at 2 k-points): 4.9 min on 16 vCPUs (Intel Xeon).", "Our DFT code, r²SCAN single point (18 atoms, 3×3×3 k-mesh): 22 s on 4 vCPUs (Intel Xeon).", "Our DFT code, HSE06 single point with band energies (18 atoms, 36 k-points, bands at 2 k-points): 4.2 min on 16 vCPUs (Intel Xeon).", "Our DFT code, r²SCAN single point with band energies (18 atoms, 63 k-points, bands at 4 k-points): 38 s on 4 vCPUs (Intel Xeon).", "Our DFT code, r²SCAN DFPT Γ-point phonons, permittivity and Born charges with their ground state (18 atoms, 4×4×4 k-mesh, further k-points of its own for the field's response): 5.5 min on 16 vCPUs (Intel Xeon).", "pydefect, finite-size charge corrections, 24 runs: 2 to 4 s each on 4 vCPUs (AMD EPYC), summing to 61 s.", "Its runs, timed or not, include those on the perfect crystal, and the semilocal search for the defect's structures."]}}